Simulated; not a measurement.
{"formula": "AlCrF6", "space_group": "R-3", "property": "lattice thermal conductivity", "of": {"temperature_K": 300}, "method": {"name": "the phonons' Boltzmann equation with three-phonon, four-phonon and isotope scattering but none by spins, and wave-like tunnelling between branches, on forces from r²SCAN+U", "program": "The DFT code, phono3py 4.13 and FourPhonon 1.3, with our own scripts for the force constants", "known_error": "In our test of r²SCAN near 300 K on 44 crystals that are bonded in three dimensions, it lay typically 13% above single crystals' measured values and 50% above polycrystals', and one in ten was off by a factor of 2. None of those was a metal or a magnet, or held hydrogen."}, "notes": ["The conductivity is a mean over directions, for the perfect lattice as it is at 0 K, whether or not that survives to this temperature.", "The force constants were fitted to the forces in 170 randomly displaced supercells, with Born charges found by perturbation theory with PBEsol+U, on the crystal as relaxed in that, with a U of 2.8 eV on Cr.", "The forces are those of the ferromagnetic state that was calculated, at 0 K. Heat that the spins carry is left out, and so is their scattering of phonons. That scattering would lower the lattice's part, above all where the spins are disordered. In our test at 300 K, MnF₂, MnO and MnTe, and NiO and Fe₂O₃ with a U, came out at 0.7 to 1.4 times their measured conductivities, but Cr₂O₃ at 3.4 times.", "The strongest bonds set the cubic forces' share, which says little of a loosely held atom.", "The carriers' medians are weighted by the heat that each mode carries, and that of the free path needn't be the product of the other two. These medians follow whichever modes still carry the heat, so more scattering can raise them.", "Branches are counted from the lowest at each wavevector.", "The phonons' mesh has 1,089 wavevectors, and a listed mode's share of the heat is that of all its equivalent wavevectors together. The modes nearest Γ also stand for the longer waves that the mesh misses, so their shares, and those of the lowest frequencies, depend on the mesh.", "Tunnelling between branches is in the conductivity, and is left out of the shares of the heat and of the medians.", "The crystal is taken as perfectly ordered, and any mixing of its elements on one kind of site, as in a solid solution, would usually lower the conductivity, and greatly if their masses differ widely.", "The heat capacity and the diffusivity too are the vibrations' alone.", "Wavevectors q are in the reciprocal axes of the conventional cell.", "The remaining notes are on the crystal's structure and ground state.", "In our tests on five chlorides and bromides, the gap in r²SCAN with a U was up to 1.5 eV too narrow. We have tested no fluoride, whose gap may be several eV too narrow.", "r²SCAN+U can choose the wrong magnetic order, or give one to a crystal that really has none."], "caution": "The crystal's structure or ground state is in some doubt; see the notes after the results.", "values": {"conductivity_W_per_m_K": 16, "conductivity_by_axis_W_per_m_K": {"a": 13, "b": 13, "c": 20}, "isotopically_pure_conductivity_W_per_m_K": 16, "conductivity_in_100_nm_grains_W_per_m_K": 11, "conductivity_by_axis_within_one_100_nm_grain_W_per_m_K": {"a": 9.8, "b": 9.8, "c": 14}, "frequency_below_which_heat_is_carried_in_100_nm_grains_cm-1": {"50%": 121, "90%": 354}, "percent_of_heat_by_the_lowest_three_branches_in_100_nm_grains": 66, "lattice_thermal_diffusivity_mm2_per_s": 5.5, "isochoric_heat_capacity_MJ_per_m3_K": 2.84, "heat_carriers": {"median_free_path_nm": 29, "median_speed_km_per_s": 3.6, "median_lifetime_ps": 6.9, "percent_of_heat_capacity_that_carries_half_the_heat": 2.6}, "frequency_below_which_heat_is_carried_cm-1": {"50%": 102, "90%": 297}, "percent_of_heat_by_frequency_cm-1": {"0 to 50": 17, "50 to 100": 31, "100 to 150": 24, "150 to 200": 7, "200 to 250": 6, "250 to 300": 4, "300 to 350": 2, "350 to 400": 1, "400 to 450": 1, "450 to 500": 3, "over 500": 2}, "percent_of_heat_by_branch": {"1": 33, "2": 28, "3": 15, "4": 2, "5": 3, "6": 2, "7 to 24": 18}, "modes_that_carry_the_most_heat": [{"branch": 2, "at": "q = (1/11, 0, 0)", "equivalent_wavevectors": 6, "frequency_cm-1": 31, "speed_km_per_s": 5.4, "lifetime_ps": 50, "percent_of_heat": 3.9}, {"branch": 1, "at": "q = (1/11, 0, 0)", "equivalent_wavevectors": 6, "frequency_cm-1": 27, "speed_km_per_s": 5.0, "lifetime_ps": 46, "percent_of_heat": 3.2}, {"branch": 2, "at": "q = (0, 1/11, 1/3)", "equivalent_wavevectors": 6, "frequency_cm-1": 42, "speed_km_per_s": 4.8, "lifetime_ps": 42, "percent_of_heat": 2.7}, {"branch": 3, "at": "q = (1/11, 0, 0)", "equivalent_wavevectors": 6, "frequency_cm-1": 42, "speed_km_per_s": 6.8, "lifetime_ps": 18, "percent_of_heat": 2.3}, {"branch": 3, "at": "q = (0, 0, 1/3)", "equivalent_wavevectors": 2, "frequency_cm-1": 57, "speed_km_per_s": 6.4, "lifetime_ps": 36, "percent_of_heat": 1.9}, {"branch": 1, "at": "q = (1/11, 0, 1/3)", "equivalent_wavevectors": 6, "frequency_cm-1": 34, "speed_km_per_s": 3.1, "lifetime_ps": 47, "percent_of_heat": 1.3}, {"branch": 1, "at": "q = (0, 1/11, 1/3)", "equivalent_wavevectors": 6, "frequency_cm-1": 37, "speed_km_per_s": 3.6, "lifetime_ps": 34, "percent_of_heat": 1.3}, {"branch": 3, "at": "q = (1/11, 0, 1/3)", "equivalent_wavevectors": 6, "frequency_cm-1": 70, "speed_km_per_s": 6.1, "lifetime_ps": 10, "percent_of_heat": 1.1}], "heat_capacity_weighted_anharmonic_linewidth_percent_of_frequency": 1.2, "cubic_forces_at_classical_thermal_displacements_percent_of_harmonic": 16, "four_phonon_percent_of_heat_carrying_phonons_scattering": 6, "tunnelling_percent_of_conductivity": 2}, "structure": {"cell": {"a": 4.907, "c": 12.886}, "sites": [["Al", "3a", 0, 0, 0], ["Cr", "3b", 0, 0, 0.5], ["F", "18f", 0.0106, 0.3953, 0.7475]], "relaxed_in": "r²SCAN+U (U = 1 eV on Cr)", "starting_structure": "a calculated one from the Alexandria database"}, "ground_state": {"method": "r²SCAN+U", "program": "dft", "energy_above_hull_meV_per_atom": 6, "magnetic_order": "ferromagnetic", "kind_of_order_is_decided_in_this_method": false}, "notes_on_the_results": {"notes": ["The conductivity would be 7% higher without four-phonon scattering, and 2% lower in the relaxation-time approximation.", "Our own correction for the longest sound waves, which phono3py's mesh samples poorly, gives 9% of the conductivity.", "The grains' walls are taken to scatter every phonon. The conductivity in grains includes 0.39 W/(m K) of tunnelling, which was calculated again with the walls' scattering added to the modes' widths. The values by axis within one grain include tunnelling.", "By the fitted force constants, the lowest optical mode at Γ is 141 cm⁻¹, with 100% of its kinetic energy on F; and the lowest mode of the waves that double the cell, at q = (0, 1/2, 1), is 113 cm⁻¹, with 54% of its kinetic energy on F, 31% on Cr and 15% on Al. A mode can be low because its atoms are heavy, so these shares needn't show which atom is held most loosely.", "A separate calculation of its harmonic spectrum, by frozen waves, found no imaginary mode at its own wavevectors.", "The remaining notes are on the crystal's structure and ground state.", "The magnetic order is undecided, since the lowest states are too close to rank with confidence.", "The gap depends on the order: in r²SCAN+U and on the same k-points, another state, with opposed spins and no net moment, has a gap that is 0.16 eV wider."]}, "run_times": {"this_property": ["Drawing of randomly displaced supercells: 2 s on 4 vCPUs (AMD EPYC).", "r²SCAN+U single point, 78 runs (spin-polarised): from 7 s (40 atoms, 2×2×2 k-mesh) to 16 s (40 atoms, 16 k-points) on 16 vCPUs (AMD EPYC), summing to 14 min.", "r²SCAN+U single point, 96 runs (spin-polarised): from 9 s (24 atoms, 9 k-points) to 30 s (32 atoms, 12 k-points) on 4 vCPUs (AMD EPYC), summing to 31 min.", "PBEsol+U single point, 2 runs (8 atoms, spin-polarised): 6 s (100 k-points) and 8 s (432 k-points) on 4 vCPUs (AMD EPYC).", "PBEsol+U relaxation (8 atoms, 100 k-points, spin-polarised, 6 steps): 10 s on 4 vCPUs (AMD EPYC).", "PBEsol+U single point with band energies, 3 runs (8 atoms, 432 k-points, spin-polarised): from 10 s (bands at 24 k-points) to 16 s (bands at 146 k-points) on 4 vCPUs (AMD EPYC), summing to 39 s.", "PBEsol+U DFPT permittivity and Born charges with their ground state (8 atoms, 100 k-points, further k-points of its own for the field's response, spin-polarised): 11 s on 16 vCPUs (AMD EPYC).", "phono3py and FourPhonon, phonon Boltzmann transport with three-phonon scattering and randomly sampled four-phonon processes, after a fit of force constants to given forces (8 atoms, 1,089 three-phonon q-points): 2.8 min on 16 vCPUs (AMD EPYC).", "Together these used 6.7 vCPU-hours."]}}